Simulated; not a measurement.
{"material": "amorphous Si₀.₈Hf₀.₂O₁.₇₁N₀.₁₉ on 3C-SiC", "family": "amorphous insulators on silicon, germanium and other cubic channels", "design": {"channel": "3C-SiC", "host": "Si", "guest": "Hf", "share": 0.2, "nitrogen": 0.1}, "what": "one periodic stack of amorphous Si₀.₈Hf₀.₂O₁.₇₁N₀.₁₉ and 3C-SiC(001), with two interfaces", "formula": "Hf6C60N8O68Si94", "method": "A stack is periodic, with two abrupt interfaces on 3C-SiC(001), and has no native oxide, interlayer, hydrogen or fixed charge. Both of the channel's faces end in Si. The insulator has just enough extra anions to take the electrons of the faces' cut bonds. The insulator was melted and quenched between the faces by the learned potential PET-MAD, with every mass set to 25 u, under restraints that keep the channel whole, its back bonds free of anions, the anions apart and the film unpolarised. Then r²SCAN relaxed it for up to about eight steps at one k-point, with the channel's inner planes held, and lined up the two sides by the potentials at their atoms. The insulator's edges are medians over 6 cells of the glass alone, which PET-MAD quenched and r²SCAN relaxed. They are from PBE0 with 1/ε∞ of exact exchange, in one snapshot of PET-MAD's zero-point and 300 K vibrations. The channel's edges are HSE06's at r²SCAN's lattice, with the valence edge raised as spin–orbit coupling raises r²SCAN's. The code is our DFT code, but for the channel's lattice and spin–orbit shift and the glass's ε∞, which are VASP's.", "check_against_measurements": {"summary": "This method failed its check, against internal photoemission from one group on 12 channels and photoemission from seven groups on silicon. Between channels, a change in the insulator's conduction edge over the channel's valence edge was 0.68 eV off (root mean square), where 0.5 was allowed and predicting no change gives 0.70. A change of insulator was 0.69 eV off for electrons, against 0.64, and 0.87 for holes, against 0.92. Without silica, both were about twice as far off as predicting no change. Against internal photoemission, the conduction edges of insulators other than silica lay 0.5 eV too low on silicon, on average, and 0.5 eV too high on germanium. Barriers for holes were 0.7 eV too high on average, and Al₂O₃'s and HfO₂'s on silicon 0.9 to 2.3 eV too high. Nine of the alloy channels weren't compared, SiGe among them. The channel's gap, which the barrier for electrons subtracts, is unchecked, as are the density, the permittivity and the bonds.", "properties": {}}, "caveats": ["The potential feels no long-range field, and it sets where the ions near the interface end up, and so the interface's dipole. Melting eight pairs again in r²SCAN moved their mean barriers by up to 0.7 eV, and the standard errors leave that out.", "A stack has a gap if r²SCAN gives it over 0.3 eV at its one k-point. The others are averaged in, and the mean is unsound if they are the majority.", "By our own rule, a cell is partly crystallised if its cations' strongest Bragg peak is over half a perfect crystal's. Glassy ones have 0.15 to 0.4 of it, and some lie between.", "The hybrid's gaps of these glasses can miss those of real films by about 2 eV either way. Silica's is 9.9 eV against a measured 8.9 (Afanas'ev and Stesmans, 2000)."], "against_photoemission": "This very pair wasn't compared. In the check's SiO₂ on 3C-SiC, the insulator's conduction edge over the channel's valence edge is within 0.1 eV of one group's measured value, and the barrier for holes is 1.09 eV above what follows from that group's gap of the insulator. Nitrogen moves the valence edge, and this design may miss by another amount.", "this_stack": {"electron_barrier_ev": 2.241, "hole_barrier_ev": 3.093, "r2scan_gap_at_one_k_point_ev": 2.54}, "mean_of_all_stacks": {"electron_barrier_ev": 3.14, "hole_barrier_ev": 2.196, "percent_with_a_gap": 80.0}, "partly_crystallised": false, "strongest_bragg_peak_of_the_cations": 0.34, "mean_atom_of_the_channel_faces": {"bonds_to_insulator_anions": 2.05, "bonds_to_insulator_cations": 0.05, "bonds_along_the_face": 0.0, "share_with_under_four_bonds": 0.0}, "largest_force_left_ev_angstrom": 0.058, "quench_ps": 13.8, "structure_from_learned_potential": {"lattice_angstrom": [[8.708, 4.354, 0.0], [-4.354, 8.708, 0.0], [0.0, 0.0, 30.721]], "sites_fractional": [["Si", 0.0395, 0.022, 0.4269], ["Si", 0.3222, 0.1085, 0.421], ["Si", 0.192, 0.4004, 0.4238], ["Si", 0.477, 0.4937, 0.4212], ["Si", 0.3964, 0.8004, 0.42], ["Si", 0.6781, 0.8822, 0.4289], ["Si", 0.6073, 0.2012, 0.4238], ["Si", 0.9, 0.3009, 0.4246], ["Si", 0.7626, 0.5809, 0.4292], ["Si", 0.1147, 0.7215, 0.4274], ["C", 0.2524, 0.2549, 0.3882], ["C", 0.3553, 0.9537, 0.3867], ["C", 0.4429, 0.6478, 0.3869], ["C", 0.5477, 0.3472, 0.3885], ["C", 0.657, 0.0437, 0.3923], ["C", 0.7461, 0.7419, 0.393], ["C", 0.8431, 0.4504, 0.3913], ["C", 0.9568, 0.1527, 0.3907], ["C", 0.0553, 0.8618, 0.3907], ["C", 0.1412, 0.5575, 0.3922], ["Si", 0.1026, 0.2017, 0.3536], ["Si", 0.2023, 0.9033, 0.3531], ["Si", 0.2931, 0.5999, 0.3536], ["Si", 0.4002, 0.3003, 0.3528], ["Si", 0.5061, 0.0002, 0.3536], ["Si", 0.5982, 0.6975, 0.3539], ["Si", 0.6979, 0.3994, 0.3539], ["Si", 0.8049, 0.097, 0.3557], ["Si", 0.9001, 0.8009, 0.3568], ["Si", 0.9946, 0.5034, 0.3557], ["C", 0.15, 0.05, 0.3189], ["C", 0.45, 0.15, 0.3189], ["C", 0.35, 0.45, 0.3189], ["C", 0.65, 0.55, 0.3189], ["C", 0.55, 0.85, 0.3189], ["C", 0.85, 0.95, 0.3189], ["C", 0.75, 0.25, 0.3189], ["C", 0.05, 0.35, 0.3189], ["C", 0.95, 0.65, 0.3189], ["C", 0.25, 0.75, 0.3189], ["Si", 0.0, 0.0, 0.2835], ["Si", 0.3, 0.1, 0.2835], ["Si", 0.2, 0.4, 0.2835], ["Si", 0.5, 0.5, 0.2835], ["Si", 0.4, 0.8, 0.2835], ["Si", 0.7, 0.9, 0.2835], ["Si", 0.6, 0.2, 0.2835], ["Si", 0.9, 0.3, 0.2835], ["Si", 0.8, 0.6, 0.2835], ["Si", 0.1, 0.7, 0.2835], ["C", 0.25, 0.25, 0.248], ["C", 0.35, 0.95, 0.248], ["C", 0.45, 0.65, 0.248], ["C", 0.55, 0.35, 0.248], ["C", 0.65, 0.05, 0.248], ["C", 0.75, 0.75, 0.248], ["C", 0.85, 0.45, 0.248], ["C", 0.95, 0.15, 0.248], ["C", 0.05, 0.85, 0.248], ["C", 0.15, 0.55, 0.248], ["Si", 0.1, 0.2, 0.2126], ["Si", 0.2, 0.9, 0.2126], ["Si", 0.3, 0.6, 0.2126], ["Si", 0.4, 0.3, 0.2126], ["Si", 0.5, 1.0, 0.2126], ["Si", 0.6, 0.7, 0.2126], ["Si", 0.7, 0.4, 0.2126], ["Si", 0.8, 0.1, 0.2126], ["Si", 0.9, 0.8, 0.2126], ["Si", 1.0, 0.5, 0.2126], ["C", 0.15, 0.05, 0.1772], ["C", 0.45, 0.15, 0.1772], ["C", 0.35, 0.45, 0.1772], ["C", 0.65, 0.55, 0.1772], ["C", 0.55, 0.85, 0.1772], ["C", 0.85, 0.95, 0.1772], ["C", 0.75, 0.25, 0.1772], ["C", 0.05, 0.35, 0.1772], ["C", 0.95, 0.65, 0.1772], ["C", 0.25, 0.75, 0.1772], ["Si", 0.0, 0.0, 0.1417], ["Si", 0.3, 0.1, 0.1417], ["Si", 0.2, 0.4, 0.1417], ["Si", 0.5, 0.5, 0.1417], ["Si", 0.4, 0.8, 0.1417], ["Si", 0.7, 0.9, 0.1417], ["Si", 0.6, 0.2, 0.1417], ["Si", 0.9, 0.3, 0.1417], ["Si", 0.8, 0.6, 0.1417], ["Si", 0.1, 0.7, 0.1417], ["C", 0.25, 0.25, 0.1063], ["C", 0.35, 0.95, 0.1063], ["C", 0.45, 0.65, 0.1063], ["C", 0.55, 0.35, 0.1063], ["C", 0.65, 0.05, 0.1063], ["C", 0.75, 0.75, 0.1063], ["C", 0.85, 0.45, 0.1063], ["C", 0.95, 0.15, 0.1063], ["C", 0.05, 0.85, 0.1063], ["C", 0.15, 0.55, 0.1063], ["Si", 0.0991, 0.2061, 0.0699], ["Si", 0.2006, 0.9038, 0.0712], ["Si", 0.3, 0.6005, 0.07], ["Si", 0.3992, 0.2977, 0.0693], ["Si", 0.5003, 0.9933, 0.0705], ["Si", 0.5986, 0.6957, 0.0708], ["Si", 0.7023, 0.3945, 0.0711], ["Si", 0.8014, 0.0983, 0.0714], ["Si", 0.8977, 0.8009, 0.0718], ["Si", 0.9958, 0.5035, 0.0715], ["C", 0.1535, 0.0572, 0.0343], ["C", 0.4536, 0.1432, 0.0348], ["C", 0.3458, 0.4503, 0.0299], ["C", 0.6501, 0.5442, 0.0373], ["C", 0.5464, 0.8385, 0.033], ["C", 0.8486, 0.9486, 0.0368], ["C", 0.7532, 0.2435, 0.0352], ["C", 0.0399, 0.3576, 0.0353], ["C", 0.9439, 0.6529, 0.0366], ["C", 0.2472, 0.7528, 0.0359], ["Si", 0.9976, 0.0041, 0.0029], ["Si", 0.3111, 0.0868, 0.9987], ["Si", 0.1675, 0.4344, 0.998], ["Si", 0.5171, 0.4782, 0.9997], ["Si", 0.3874, 0.7987, 0.9968], ["Si", 0.7016, 0.8916, 0.0], ["Si", 0.6126, 0.1711, 0.0008], ["Si", 0.8944, 0.299, 0.9961], ["Si", 0.7953, 0.6011, 0.0003], ["Si", 0.0888, 0.7184, 0.0034], ["O", 0.5264, 0.8463, 0.4489], ["O", 0.3415, 0.4372, 0.9373], ["O", 0.0184, 0.0237, 0.6156], ["Si", 0.613, 0.7835, 0.5772], ["O", 0.7358, 0.8022, 0.787], ["O", 0.2157, 0.7999, 0.6107], ["O", 0.9328, 0.8399, 0.5432], ["O", 0.315, 0.1729, 0.9528], ["O", 0.6086, 0.5433, 0.449], ["O", 0.3604, 0.5553, 0.6013], ["O", 0.5186, 0.7795, 0.8365], ["Si", 0.6738, 0.2591, 0.664], ["O", 0.9633, 0.0106, 0.4735], ["N", 0.334, 0.6796, 0.7765], ["Si", 0.7869, 0.7914, 0.6615], ["O", 0.1897, 0.4476, 0.8102], ["Hf", 0.2332, 0.4532, 0.6364], ["Si", 0.3996, 0.6747, 0.8257], ["O", 0.1892, 0.0628, 0.4487], ["O", 0.3892, 0.0785, 0.5951], ["O", 0.8864, 0.2408, 0.5762], ["O", 0.8088, 0.0744, 0.7583], ["Si", 0.3069, 0.4082, 0.8444], ["O", 0.9195, 0.4874, 0.7993], ["Si", 0.5574, 0.0809, 0.5937], ["Si", 0.4237, 0.5751, 0.9228], ["N", 0.3267, 0.4926, 0.6992], ["O", 0.0192, 0.0226, 0.707], ["O", 0.7618, 0.8657, 0.474], ["Si", 0.7563, 0.4997, 0.8065], ["N", 0.3642, 0.5686, 0.8669], ["O", 0.7528, 0.2506, 0.449], ["Si", 0.8536, 0.0608, 0.708], ["O", 0.4415, 0.3375, 0.8232], ["O", 0.8212, 0.2073, 0.6834], ["Si", 0.7797, 0.5604, 0.5267], ["O", 0.8962, 0.1187, 0.8637], ["O", 0.5351, 0.7841, 0.7284], ["Si", 0.2445, 0.6127, 0.7289], ["O", 0.6011, 0.1232, 0.6431], ["Hf", 0.0242, 0.6929, 0.5805], ["O", 0.3358, 0.2479, 0.7394], ["Si", 0.4117, 0.3423, 0.7042], ["O", 0.0475, 0.3492, 0.4492], ["O", 0.5647, 0.3208, 0.9767], ["O", 0.7703, 0.9447, 0.6813], ["Si", 0.0609, 0.4401, 0.7769], ["O", 0.2374, 0.2946, 0.8763], ["O", 0.0111, 0.7433, 0.4677], ["O", 0.4503, 0.7761, 0.5681], ["O", 0.1932, 0.6643, 0.5441], ["O", 0.7402, 0.8741, 0.8741], ["Hf", 0.9352, 0.1415, 0.8032], ["O", 0.3719, 0.7081, 0.951], ["O", 0.7587, 0.7503, 0.9761], ["Si", 0.3761, 0.8197, 0.7409], ["O", 0.6638, 0.5578, 0.7661], ["O", 0.2518, 0.0522, 0.6706], ["N", 0.1617, 0.2559, 0.6099], ["O", 0.4619, 0.1543, 0.4486], ["Si", 0.6908, 0.7723, 0.8378], ["Hf", 0.7391, 0.0677, 0.9014], ["Si", 0.6805, 0.4006, 0.9368], ["O", 0.6134, 0.1985, 0.5617], ["O", 0.0442, 0.2807, 0.7627], ["O", 0.1316, 0.5835, 0.9755], ["O", 0.3376, 0.4471, 0.4486], ["O", 0.1009, 0.0394, 0.7948], ["O", 0.5945, 0.137, 0.8613], ["Si", 0.0149, 0.1762, 0.6005], ["O", 0.7118, 0.3403, 0.8152], ["Hf", 0.1206, 0.8855, 0.6607], ["O", 0.7022, 0.4167, 0.5353], ["Hf", 0.2017, 0.0962, 0.7422], ["N", 0.2452, 0.7735, 0.7055], ["O", 0.3466, 0.9432, 0.9758], ["Si", 0.9184, 0.8613, 0.4924], ["N", 0.8267, 0.4528, 0.9696], ["O", 0.9491, 0.143, 0.9763], ["O", 0.2646, 0.7561, 0.4488], ["O", 0.7034, 0.3635, 0.6235], ["Si", 0.3114, 0.6977, 0.579], ["Si", 0.5848, 0.2946, 0.8477], ["O", 0.0924, 0.554, 0.7402], ["O", 0.0724, 0.5565, 0.63], ["Si", 0.7298, 0.3096, 0.5737], ["O", 0.5956, 0.398, 0.8887], ["O", 0.9419, 0.7824, 0.6419], ["O", 0.3564, 0.9726, 0.7574], ["N", 0.5737, 0.5507, 0.9503], ["O", 0.1179, 0.3392, 0.9557], ["O", 0.8342, 0.5712, 0.4768], ["O", 0.6749, 0.7446, 0.6253], ["O", 0.6351, 0.9479, 0.5752], ["O", 0.7315, 0.6098, 0.8458], ["Si", 0.2515, 0.3012, 0.9282], ["Si", 0.676, 0.7135, 0.7457], ["O", 0.0457, 0.8608, 0.9768], ["O", 0.9107, 0.548, 0.5575], ["O", 0.5793, 0.3292, 0.7019], ["O", 0.3766, 0.2816, 0.6538], ["O", 0.7585, 0.254, 0.9282], ["Si", 0.2923, 0.155, 0.6306], ["O", 0.7753, 0.6943, 0.7043], ["O", 0.6822, 0.6876, 0.5408], ["N", 0.6577, 0.0309, 0.9685]]}, "structure_after_r2scan": {"lattice_angstrom": [[8.708, 4.354, 0.0], [-4.354, 8.708, 0.0], [0.0, 0.0, 30.721]], "sites_fractional": [["Si", 0.0399, 0.0227, 0.4262], ["Si", 0.3225, 0.1084, 0.421], ["Si", 0.1933, 0.4007, 0.4236], ["Si", 0.4794, 0.4938, 0.4215], ["Si", 0.399, 0.8007, 0.4203], ["Si", 0.6822, 0.8808, 0.4304], ["Si", 0.6081, 0.2007, 0.4237], ["Si", 0.9008, 0.3008, 0.4243], ["Si", 0.7648, 0.5788, 0.4289], ["Si", 0.1162, 0.7217, 0.427], ["C", 0.253, 0.2548, 0.3882], ["C", 0.3562, 0.9534, 0.387], ["C", 0.4446, 0.6478, 0.3873], ["C", 0.5483, 0.3471, 0.3886], ["C", 0.6586, 0.0425, 0.393], ["C", 0.7482, 0.7415, 0.3937], ["C", 0.8439, 0.4497, 0.3909], ["C", 0.9572, 0.1528, 0.3904], ["C", 0.0558, 0.8618, 0.3907], ["C", 0.1421, 0.5578, 0.3923], ["Si", 0.1031, 0.2019, 0.3536], ["Si", 0.2031, 0.9034, 0.3532], ["Si", 0.2945, 0.6005, 0.3538], ["Si", 0.4007, 0.3005, 0.353], ["Si", 0.5069, 0.9998, 0.354], ["Si", 0.5994, 0.6977, 0.3543], ["Si", 0.6982, 0.3993, 0.3539], ["Si", 0.805, 0.0969, 0.3558], ["Si", 0.9007, 0.8008, 0.3568], ["Si", 0.9953, 0.5032, 0.3557], ["C", 0.15, 0.05, 0.3189], ["C", 0.45, 0.15, 0.3189], ["C", 0.35, 0.45, 0.3189], ["C", 0.65, 0.55, 0.3189], ["C", 0.55, 0.85, 0.3189], ["C", 0.85, 0.95, 0.3189], ["C", 0.75, 0.25, 0.3189], ["C", 0.05, 0.35, 0.3189], ["C", 0.95, 0.65, 0.3189], ["C", 0.25, 0.75, 0.3189], ["Si", 0.0, 0.0, 0.2835], ["Si", 0.3, 0.1, 0.2835], ["Si", 0.2, 0.4, 0.2835], ["Si", 0.5, 0.5, 0.2835], ["Si", 0.4, 0.8, 0.2835], ["Si", 0.7, 0.9, 0.2835], ["Si", 0.6, 0.2, 0.2835], ["Si", 0.9, 0.3, 0.2835], ["Si", 0.8, 0.6, 0.2835], ["Si", 0.1, 0.7, 0.2835], ["C", 0.25, 0.25, 0.248], ["C", 0.35, 0.95, 0.248], ["C", 0.45, 0.65, 0.248], ["C", 0.55, 0.35, 0.248], ["C", 0.65, 0.05, 0.248], ["C", 0.75, 0.75, 0.248], ["C", 0.85, 0.45, 0.248], ["C", 0.95, 0.15, 0.248], ["C", 0.05, 0.85, 0.248], ["C", 0.15, 0.55, 0.248], ["Si", 0.1, 0.2, 0.2126], ["Si", 0.2, 0.9, 0.2126], ["Si", 0.3, 0.6, 0.2126], ["Si", 0.4, 0.3, 0.2126], ["Si", 0.5, 1.0, 0.2126], ["Si", 0.6, 0.7, 0.2126], ["Si", 0.7, 0.4, 0.2126], ["Si", 0.8, 0.1, 0.2126], ["Si", 0.9, 0.8, 0.2126], ["Si", 1.0, 0.5, 0.2126], ["C", 0.15, 0.05, 0.1772], ["C", 0.45, 0.15, 0.1772], ["C", 0.35, 0.45, 0.1772], ["C", 0.65, 0.55, 0.1772], ["C", 0.55, 0.85, 0.1772], ["C", 0.85, 0.95, 0.1772], ["C", 0.75, 0.25, 0.1772], ["C", 0.05, 0.35, 0.1772], ["C", 0.95, 0.65, 0.1772], ["C", 0.25, 0.75, 0.1772], ["Si", 0.0, 0.0, 0.1417], ["Si", 0.3, 0.1, 0.1417], ["Si", 0.2, 0.4, 0.1417], ["Si", 0.5, 0.5, 0.1417], ["Si", 0.4, 0.8, 0.1417], ["Si", 0.7, 0.9, 0.1417], ["Si", 0.6, 0.2, 0.1417], ["Si", 0.9, 0.3, 0.1417], ["Si", 0.8, 0.6, 0.1417], ["Si", 0.1, 0.7, 0.1417], ["C", 0.25, 0.25, 0.1063], ["C", 0.35, 0.95, 0.1063], ["C", 0.45, 0.65, 0.1063], ["C", 0.55, 0.35, 0.1063], ["C", 0.65, 0.05, 0.1063], ["C", 0.75, 0.75, 0.1063], ["C", 0.85, 0.45, 0.1063], ["C", 0.95, 0.15, 0.1063], ["C", 0.05, 0.85, 0.1063], ["C", 0.15, 0.55, 0.1063], ["Si", 0.0982, 0.2055, 0.0694], ["Si", 0.2012, 0.9033, 0.0712], ["Si", 0.2998, 0.6, 0.07], ["Si", 0.3996, 0.2982, 0.0695], ["Si", 0.4998, 0.9945, 0.0707], ["Si", 0.5984, 0.6968, 0.0712], ["Si", 0.7035, 0.3945, 0.071], ["Si", 0.8023, 0.0994, 0.0711], ["Si", 0.8984, 0.8013, 0.0723], ["Si", 0.9962, 0.5003, 0.0707], ["C", 0.1537, 0.0563, 0.0344], ["C", 0.4533, 0.1447, 0.0351], ["C", 0.3455, 0.4493, 0.0299], ["C", 0.6508, 0.5464, 0.0383], ["C", 0.546, 0.8405, 0.0335], ["C", 0.8503, 0.9484, 0.0373], ["C", 0.7542, 0.2436, 0.0346], ["C", 0.0386, 0.3525, 0.0333], ["C", 0.9463, 0.6541, 0.0377], ["C", 0.2484, 0.7524, 0.0361], ["Si", 0.0008, 0.9973, 0.0031], ["Si", 0.311, 0.089, 0.9993], ["Si", 0.1663, 0.4302, 0.997], ["Si", 0.5176, 0.4795, 0.0011], ["Si", 0.3877, 0.8022, 0.9975], ["Si", 0.7013, 0.8952, 0.0011], ["Si", 0.6119, 0.1723, 0.0013], ["Si", 0.8874, 0.2955, 0.9905], ["Si", 0.7972, 0.6089, 0.0024], ["Si", 0.0909, 0.7149, 0.004], ["O", 0.5294, 0.8449, 0.4496], ["O", 0.3431, 0.4434, 0.9366], ["O", 0.077, 0.0188, 0.6155], ["Si", 0.6713, 0.781, 0.5839], ["O", 0.7717, 0.8086, 0.7916], ["O", 0.2708, 0.7969, 0.6138], ["O", 0.9635, 0.8477, 0.5434], ["O", 0.3188, 0.1791, 0.9542], ["O", 0.6117, 0.5413, 0.4495], ["O", 0.4076, 0.5527, 0.5986], ["O", 0.5533, 0.7875, 0.8407], ["Si", 0.7269, 0.2578, 0.6713], ["O", 0.962, 0.0132, 0.4727], ["N", 0.3872, 0.6762, 0.7774], ["Si", 0.8468, 0.7891, 0.6664], ["O", 0.241, 0.4486, 0.8085], ["Hf", 0.2821, 0.4535, 0.6351], ["Si", 0.4416, 0.6767, 0.828], ["O", 0.189, 0.0635, 0.4487], ["O", 0.4512, 0.0752, 0.5986], ["O", 0.9456, 0.244, 0.5805], ["O", 0.8747, 0.0602, 0.7652], ["Si", 0.3492, 0.4052, 0.8451], ["O", 0.9711, 0.5265, 0.8086], ["Si", 0.6188, 0.0782, 0.5999], ["Si", 0.4302, 0.5803, 0.9249], ["N", 0.369, 0.4942, 0.6996], ["O", 0.0788, 0.0237, 0.7102], ["O", 0.7661, 0.8619, 0.4764], ["Si", 0.8061, 0.5132, 0.8132], ["N", 0.3984, 0.5682, 0.8675], ["O", 0.7533, 0.2511, 0.4489], ["Si", 0.9125, 0.0576, 0.7144], ["O", 0.4883, 0.3343, 0.8265], ["O", 0.8704, 0.2061, 0.6929], ["Si", 0.8293, 0.5594, 0.5275], ["O", 0.9477, 0.129, 0.8708], ["O", 0.5904, 0.7733, 0.7275], ["Si", 0.2894, 0.6124, 0.7311], ["O", 0.6551, 0.1221, 0.6499], ["Hf", 0.076, 0.7049, 0.5768], ["O", 0.3764, 0.2491, 0.7399], ["Si", 0.4568, 0.3454, 0.7056], ["O", 0.0488, 0.349, 0.4489], ["O", 0.5688, 0.3235, 0.9766], ["O", 0.8326, 0.9442, 0.6852], ["Si", 0.0966, 0.4569, 0.7821], ["O", 0.267, 0.2936, 0.875], ["O", 0.0149, 0.7434, 0.4684], ["O", 0.5088, 0.7803, 0.5745], ["O", 0.2502, 0.6892, 0.5428], ["O", 0.7796, 0.8858, 0.8783], ["Hf", 0.9916, 0.1452, 0.8099], ["O", 0.3742, 0.7128, 0.9513], ["O", 0.7577, 0.7546, 0.9771], ["Si", 0.4344, 0.8125, 0.7418], ["O", 0.7178, 0.5599, 0.7704], ["O", 0.3088, 0.0499, 0.6719], ["N", 0.2216, 0.2513, 0.6105], ["O", 0.4623, 0.1544, 0.4486], ["Si", 0.7255, 0.7831, 0.8427], ["Hf", 0.7914, 0.0728, 0.9096], ["Si", 0.6925, 0.4125, 0.9411], ["O", 0.6759, 0.1957, 0.5684], ["O", 0.052, 0.3028, 0.7713], ["O", 0.1325, 0.5811, 0.9759], ["O", 0.3388, 0.447, 0.4485], ["O", 0.1674, 0.0592, 0.7988], ["O", 0.6549, 0.1453, 0.8664], ["Si", 0.076, 0.1716, 0.6007], ["O", 0.7663, 0.3517, 0.8206], ["Hf", 0.1744, 0.884, 0.6622], ["O", 0.7598, 0.4192, 0.5439], ["Hf", 0.2672, 0.0818, 0.7446], ["N", 0.2956, 0.7759, 0.7085], ["O", 0.3468, 0.9461, 0.9762], ["Si", 0.926, 0.8643, 0.4928], ["N", 0.8327, 0.4677, 0.9716], ["O", 0.9526, 0.1249, 0.9718], ["O", 0.2658, 0.7569, 0.4484], ["O", 0.7638, 0.3602, 0.6308], ["Si", 0.366, 0.7029, 0.5798], ["Si", 0.6353, 0.2993, 0.8508], ["O", 0.1349, 0.5604, 0.7426], ["O", 0.1237, 0.5541, 0.6235], ["Si", 0.7883, 0.3094, 0.5807], ["O", 0.6375, 0.404, 0.8909], ["O", 0.9981, 0.7784, 0.6441], ["O", 0.4239, 0.9657, 0.7596], ["N", 0.5759, 0.5526, 0.9522], ["O", 0.1194, 0.3404, 0.9522], ["O", 0.8422, 0.5636, 0.4756], ["O", 0.7299, 0.7384, 0.6323], ["O", 0.6995, 0.9447, 0.5835], ["O", 0.7634, 0.6209, 0.8514], ["Si", 0.2588, 0.3043, 0.9273], ["Si", 0.7301, 0.7138, 0.7496], ["O", 0.0471, 0.8551, 0.9769], ["O", 0.9794, 0.558, 0.5483], ["O", 0.6248, 0.3309, 0.7067], ["O", 0.4306, 0.2841, 0.6553], ["O", 0.7867, 0.2636, 0.9397], ["Si", 0.3516, 0.1537, 0.6326], ["O", 0.8406, 0.6982, 0.7108], ["O", 0.7381, 0.6838, 0.5478], ["N", 0.6618, 0.0344, 0.9692]]}, "definitions": "The barrier for holes is the channel's valence edge less the insulator's, and that for electrons is the insulator's conduction edge less the channel's. By our own rule, the glass's valence edge passes over one filled level for every 20 anions, which in oxides usually puts it 0.2 to 0.7 eV under the highest, and with nitrogen can put it further. Its conduction edge passes over up to as many empty levels that are spread over fewer than ten atoms.", "run_times": ["r²SCAN and HSE06 on the channel's crystal in our DFT code (8 atoms): 9 s on 16 vCPUs (AMD EPYC).", "melt, quench and vibrations of the glass with PET-MAD, 6 runs (116 atoms): 3,209 to 3,481 s each on 4 vCPUs (AMD EPYC).", "r²SCAN relaxation of the glass in our DFT code, 6 runs (116 atoms): 228 to 942 s each on 16 vCPUs (AMD EPYC, Intel Xeon).", "levels of the glass in our DFT code, once with HSE06 and twice with dielectric-dependent PBE0, 6 runs (116 atoms): 462 to 1,252 s each on 16 vCPUs (AMD EPYC, Intel Xeon).", "melt and quench of the insulator on the channel with PET-MAD, 10 runs (236 atoms): 994 to 2,784 s each on 16 vCPUs (AMD EPYC).", "r²SCAN relaxation of the stack in our DFT code, 10 runs (236 atoms): 103 to 239 s each on 16 vCPUs (AMD EPYC, Intel Xeon)."]}